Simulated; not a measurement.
{"formula": "Na5Ti2Si2O9(PO4)", "space_group": "P-1", "property": "refractive index and optical absorption", "method": {"name": "r²SCAN by independent particles, moved to HSE06's gap, without excitons, local fields, phonons or spin–orbit coupling", "program": "dft", "known_error": "In our tests on 54 crystals with direct gaps over 1.2 eV, it missed the refractive index measured below the gap by 3% on average, while Abbe numbers were about a quarter too high, and absorption near the edge was often only half the measured."}, "notes": ["The onsets share the error of HSE06's gap. In our tests on 35 oxides of early transition metals to which it gave over 4 eV, HSE06's gap was always wider than the measured one, mostly an edge of absorption, by 1.0 eV on average.", "Coordinates of k are in the reciprocal axes of the conventional cell.", "The remaining notes are on the crystal's structure and ground state.", "In a wide-gap oxide of Ti, V, Nb, Ta, Mo or W, the gap in r²SCAN is typically 0 to 15% below the measured edge of absorption, by our tests."], "values": {"refractive_index_at_long_wavelengths": 1.74, "electronic_permittivity": 3.04, "refractive_index_at_589_nm": 1.78, "refractive_index_at_589_nm_by_polarisation": {"at 41° from b": 1.74, "at 20° from a": 1.78, "at 49° from b": 1.81}, "birefringence_at_long_wavelengths": 0.06, "birefringence_at_589_nm": 0.071, "abbe_number": 31, "onset_of_direct_absorption_at_1_per_μm_eV": 4.67, "onset_above_band_gap_eV": 0.28, "onset_of_direct_absorption_at_10_per_μm_eV": 5.12, "direct_absorption_at_589_nm_per_μm": 0, "efficiency_of_an_ideal_solar_cell_0.5_μm_thick_by_direct_absorption_percent": 0.0}, "measured": ["Measured on Na5Ti2(Si2O7)(PO4)O2 (lomonosovite, P1): refractive index 1.75 (at 589 nm, middle principal value).", "Measured on Na5Ti2(Si2O7)(PO4)O2 (lomonosovite, P1): refractive index 1.67 (at 589 nm, least principal value)."], "structure": {"cell": {"a": 5.393, "b": 7.086, "c": 14.453, "alpha": 99.94, "beta": 96.61, "gamma": 90.6}, "sites": [["Na", "2i", 0.1753, 0.4223, 0.2323], ["Na", "2i", 0.2431, 0.7414, 0.4166], ["Na", "2i", 0.2425, 0.1192, 1.0024], ["Na", "2i", 0.3229, 0.0316, 0.638], ["Na", "2i", 0.3261, 0.5401, 0.6032], ["Ti", "2i", 0.1729, 0.9299, 0.2216], ["Ti", "2i", 0.2229, 0.6176, 0.0105], ["Si", "2i", 0.3233, 0.7953, 0.8233], ["Si", "2i", 0.3529, 0.3585, 0.8019], ["P", "2i", 0.1778, 0.2263, 0.4311], ["O", "2i", 0.0524, 0.8721, 0.7919], ["O", "2i", 0.082, 0.4236, 0.0682], ["O", "2i", 0.0986, 0.2388, 0.7562], ["O", "2i", 0.1022, 0.7753, 0.5592], ["O", "2i", 0.1374, 0.829, 0.0911], ["O", "2i", 0.2345, 0.0343, 0.3647], ["O", "2i", 0.2511, 0.4014, 0.3888], ["O", "2i", 0.3197, 0.5703, 0.7687], ["O", "2i", 0.3313, 0.2304, 0.5279], ["O", "2i", 0.3606, 0.7999, 0.9358], ["O", "2i", 0.4121, 0.3937, 0.9173], ["O", "2i", 0.411, 0.7278, 0.2501], ["O", "2i", 0.4541, 0.0942, 0.2113]], "relaxed_in": "r²SCAN", "starting_structure": "a calculated one from the Materials Project"}, "ground_state": {"method": "r²SCAN", "program": "dft", "energy_above_hull_meV_per_atom": 0, "magnetic_order": "none"}, "notes_on_the_results": {"notes": ["Every transition is moved up by 1.34 eV, which makes the least direct gap 4.43 eV, as in HSE06. The band gap in HSE06 is 4.39 eV, and without phonons nothing is absorbed between the two.", "The transition across r²SCAN's least direct gap, at a point near k = (0.42, −0.27, 0.22), is forbidden or nearly so: its Kane energy 2|p|²/m is under 0.01 eV. No transition at that point up to 3.0 eV higher has a mean Kane energy of 1 eV.", "Some polarisation reaches 1 per μm at 4.65 eV, and at 4.95 eV all of them do, a spread of 0.30 eV. The first polarisation lies at 32° from c and the last at 33° from b, 90° apart.", "Up to 11 eV, the mean ε₂, smoothed by 0.1 eV, has peaks of 2.8 at 5.8 eV, 2.8 at 8.7 eV and 2.0 at 10.5 eV."]}, "run_times": {"this_property": ["HSE06 single point with band energies (46 atoms, 12 k-points, bands at 8 k-points): 45 s on 16 vCPUs (AMD EPYC).", "r²SCAN single point with independent-particle optics (46 atoms, 36 k-points, 303 bands, k·p interpolation between the k-points): 61 s on 16 vCPUs (AMD EPYC).", "r²SCAN single point with independent-particle optics (46 atoms, 36 k-points, 1 k-point for the optics, 88 empty bands): 46 s on 16 vCPUs (AMD EPYC).", "Together these used 41 vCPU-minutes."]}}